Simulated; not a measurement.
{"formula": "MgCoGe", "space_group": "Pnma", "property": "electric field gradients and quadrupole couplings", "method": {"name": "r²SCAN", "program": "dft", "known_error": "In our tests on 74 crystals, none a known magnet or with a U, 83 quadrupole couplings lay typically 10% from the measured ones, but small ones can be far off, and in four salts with nearly degenerate d orbitals Fe's Mössbauer splittings were mostly 1.6 to 3 times too large."}, "notes": ["The gradients are for atoms at rest. Vzz is the tensor's principal value of largest size. A coupling is the size of eQVzz/h, for the isotope's tabulated quadrupole moment Q (Stone, IAEA, INDC(NDS)-0833, 2021).", "The gradients are those of the magnetic state, whose order, uneven filling of the orbitals or slight distortion can give a site a gradient or an asymmetry that the structure's symmetry forbids. Where it makes a site's atoms differ, the largest is given. An NQR line leaves out the hyperfine field of that order, which would split it.", "The remaining notes are on the crystal's structure and ground state.", "r²SCAN puts the magnetic metals Cr, Fe and Co too low in energy beside many of their compounds, so one that has been made can seem unstable, most of all where that element is among its competing phases.", "r²SCAN can give a metal moments that are too large, or that the real one lacks, and can choose the wrong order."], "caution": "Some of these results are doubtful; see the notes after them.", "values": {"sites": {"Mg": {"Vzz_1e21_V_per_m2": -1.15, "asymmetry": 0.23, "isotope": "25Mg", "quadrupole_coupling_size_MHz": 5.55, "highest_NQR_line_MHz": 1.65}, "Co": {"Vzz_1e21_V_per_m2": 2.43, "asymmetry": 0.39, "Vzz_axis": "at 33° to its shortest bond (to Ge)", "isotope": "59Co", "quadrupole_coupling_size_MHz": 24.7, "highest_NQR_line_MHz": 5.2}, "Ge": {"Vzz_1e21_V_per_m2": 8.04, "asymmetry": 0.05, "isotope": "73Ge", "quadrupole_coupling_size_MHz": 38.1, "highest_NQR_line_MHz": 6.35}}}, "structure": {"cell": {"a": 6.535, "b": 3.974, "c": 6.825}, "sites": [["Mg", "4c", 0.0018, 0.25, 0.1802], ["Co", "4c", 0.3561, 0.25, 0.9514], ["Ge", "4c", 0.2088, 0.25, 0.625]], "relaxed_in": "r²SCAN", "starting_structure": "a calculated one from the Open Quantum Materials Database"}, "ground_state": {"method": "r²SCAN", "program": "dft", "energy_above_hull_meV_per_atom": 16, "magnetic_order": "antiferromagnetic"}, "notes_on_the_results": {"notes": ["By Löwdin's projections, Co's d orbitals hold 8.06 electrons, and dxy + dx²−y² − (dxz + dyz)/2 − dz² is +0.10, with z along the axis of Vzz. These counts move charge from anions to cations, so they compare only between sites with like neighbours, and to about 0.03 electron. A positive imbalance makes Vzz more positive, but uneven p orbitals, which aren't counted, often outweigh it.", "At Mg and Ge, a coarser mesh of k-points may change the gradient by up to a quarter, or by 0.04 × 10²¹ V/m² where it is small.", "The remaining notes are on the crystal's structure and ground state.", "The crystal's relaxation moved far from the starting structure.", "The crystal lies 16 meV per atom above another structure of this formula, one from the Materials Project in space group P4/nmm.", "In its magnetic order, a distortion strains the crystal by up to 0.2%, which is averaged out in the structure that is given."]}, "run_times": {"this_property": ["r²SCAN single point with electric field gradients, 2 runs (24 atoms, spin-polarised): 2.3 min (256 k-points) and 3.7 min (560 k-points) on 16 vCPUs (Intel Xeon).", "r²SCAN single point (24 atoms, 256 k-points, spin-polarised): 2.2 min on 16 vCPUs (Intel Xeon).", "Together these used 2.2 vCPU-hours."]}}